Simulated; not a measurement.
{"formula": "Mg3PtAg2", "space_group": "P-3m1", "property": "electric field gradients and quadrupole couplings", "method": {"name": "r²SCAN", "program": "dft", "known_error": "In our tests on 74 crystals, 83 quadrupole couplings of various elements lay typically 10% from the measured ones, and within 25% four times in five, though small ones can be far off."}, "notes": ["Spin–orbit coupling is left out, which can move the gradients at and beside Pt. In our tests it moved some heavy elements' by next to nothing, and Bi's in Bi₂Se₃ by over half."], "caution": "Some of these results are doubtful; see the notes after them.", "values": {"sites": null}, "structure": {"cell": {"a": 4.58, "c": 11.261}, "sites": [["Mg", "2c", 0, 0, 0.2424], ["Mg", "2d", "1/3", "2/3", 0.0828], ["Mg", "2d", "1/3", "2/3", 0.5911], ["Pt", "2d", "1/3", "2/3", 0.8354], ["Ag", "1a", 0, 0, 0], ["Ag", "1b", 0, 0, 0.5], ["Ag", "2d", "1/3", "2/3", 0.3335]], "relaxed_in": "r²SCAN", "starting_structure": "a calculated one from the Alexandria database"}, "ground_state": {"method": "r²SCAN", "program": "dft", "energy_above_hull_meV_per_atom": 5, "magnetic_order": "none"}, "notes_on_the_results": {"notes": ["The gradients are for atoms at rest. Vzz is the tensor's principal value of largest size, in 10²¹ V/m², and η its asymmetry. A site's number counts its element's sites in the structure's order. None is given as a value, since a gradient at Pt didn't settle.", "The gradient at Pt didn't settle, since its Vzz of about −0.85 changes by 0.23 on a coarser mesh of k-points.", "Vzz at other sites: Mg1 +0.49, Mg2 +0.07, Mg3 −0.48, Ag1 +0.48, Ag2 +0.34, Ag3 −0.28. Vzz at Ag2 and Ag3 is unsure, since it changes much with the k-points.", "At another element's site that isn't called unsure, a coarser mesh of k-points may change the gradient by up to a quarter, or by 0.04 × 10²¹ V/m² where it is small."]}, "run_times": {"this_property": ["r²SCAN single point with electric field gradients (12 atoms, 1,125 k-points, 800 eV cutoff): 30 s on 16 vCPUs (AMD EPYC).", "r²SCAN single point with electric field gradients (12 atoms, 605 k-points, 800 eV cutoff): 54 s on 4 vCPUs (AMD EPYC).", "Together these used 12 vCPU-minutes."]}}